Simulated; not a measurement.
{"step": "Ir(hfac)(CO)2* + O* → Ir(hfac)(CO)* + CO2*", "covered_by": "O*, 8 in the cell, or 5.0 a nm²", "abbreviations": {"hfac": "hexafluoroacetylacetonate, C5HO2F6"}, "face": "Ir(111)", "about": "Part of a network of reactions for the thermal atomic layer deposition of Ir on itself. The slab was cut from the crystal at rev-vdW-DF2's lattice (a = 3.859 Å), and is 11.1 Å thick, with its lowest 67% of atoms held. In rev-vdW-DF2's tests of this slab with Cl, CO and an adatom, a finer k-mesh than the energies' moved an energy of adsorption by up to 0.02 eV (1.0%), a wider cell (where the site was the same) by 0.05 eV (2.3%), and more held layers by 0.06 eV (2.9%), where the percentages are of those energies' mean size.", "method": "Plane-wave PAW DFT in our DFT code. rev-vdW-DF2 made the structures and vibrations, from starts that learned potentials proposed, and r²SCAN+rVV10, optB88-vdW and RPBE are single points on those structures. optB88-vdW is close kin to rev-vdW-DF2, so their agreement shows little. RPBE has no dispersion, so it binds large fragments too weakly, to the slab and to each other. A star marks what is adsorbed. Energies are electronic, with no zero-point energy unless they say so. PET-MAD ran with D3 dispersion. The slab is Ir150, with its lowest 100 atoms held, in a cell of 1.61 nm² by 30 Å, with a dipole correction. Its k-mesh is 2×2 shifted for structures and 3×3 shifted for energies, which are extrapolated from a Gaussian smearing of 0.2 eV. Each energy had a search for lower electronic states. rev-vdW-DF2's also tested for a magnet, and the other methods have spin only where it found one. In a bond or a structure the slab's atoms are marked (s) and the layer's (l), and z is from the slab's highest atom under the layer alone. Atoms count as bonded within 1.22 times the sum of their covalent radii plus 0.1 Å, and hollows of different stacking aren't told apart. Wavenumbers are with the slab held still, so by the reduced mass the stretch of a bond to one of its atoms is too low, by up to about half where that atom is much the lighter. The layer is held still too, so the stretch of a heavy atom's bond to one of its light atoms can be several times too low. The layer's copies are spectators, and whatever the equation names is added to them. Every structure has that same count, which stay whole on the slab but are arranged anew, and its energy is taken against the layer alone, as its own search arranged it, which needn't be the lowest way. What is added can squeeze the spectators into the rest of a small cell, which can cost more than on a wide face at this coverage. Only a metal atom that is added, bare or in a complex, may bond to spectators, and not if one of its ligands is their like. Any other bond to one counts as another species, and so as another step. Whether such a layer would form, or last at a process's temperature, isn't tested here. Each reactant and product is at its lowest found, in a cell of its own with the whole layer. But Ir(hfac)(CO)2* was sought by landing the free molecule, so a lower form may lie behind a barrier. A path may pass through such a form, and the values still count from the given one.", "the_layer_alone_in_rev-vdW-DF2": {"copies_by_their_bonds": {"O to 3 Ir": 8}}, "search": "The learned potential PET-MAD began 18 scans and 40 guesses with the bonds half made, tried tops in 64 further arrangements of the spectators, and refined the lowest. Another search began from a low pose of Ir(hfac)(CO)2* that DFT had relaxed. DFT tried only the lowest few paths, and a lower one may exist. Moves between sites, of the spectators too, are taken to be faster than the step.", "known_errors": ["Against 15 barriers of small molecules on Ru, Rh, Ir and NiAl, derived from measurements (three are those of functionals that match molecular beams, one of them RPBE), the mean absolute error was 0.41 eV (46% of the mean size) in rev-vdW-DF2, 0.50 (55%) in r²SCAN+rVV10, 0.35 (39%) in optB88-vdW and 0.16 (18%) in RPBE. On average rev-vdW-DF2 put the 7 from the gas 0.56 eV (77%) too low, the 5 splittings on the surface 0.29 eV (31%) too low and the 3 recombinations 0.28 eV (22%) too high. In rev-vdW-DF2, 29 differences between them of over 0.2 eV (0.87 on average) were 58% off, and 86% had the right sign. So rev-vdW-DF2 missed our pass mark (0.2 eV and 25%, with differences under 50% off and 85% right in sign). RPBE met it. Trends between faces are barely tested. No measured case had a halogen, a precursor or a large ligand, or was on Mo or a silicide.", "In all 26 whole reactions that were checked against tabulated enthalpies (of metal halides, carbonyls and RuO₄), all four methods put the way from the gaseous precursor to the film too far uphill, by a mean 1.6 to 1.9 eV a molecule (47% to 57% of the mean size). Their spread doesn't show this error, and how it's shared among the steps is unknown.", "That check is of clean faces. Among spectators only two values were checked, water's binding among O on Ru and CO's barrier to burning among O on Rh (with 0.44 of a layer, against the measured 0.5), and the mean absolute error was 0.18 eV (20% of the mean size) in rev-vdW-DF2, 0.33 (37%) in r²SCAN+rVV10, 0.18 (21%) in optB88-vdW and 0.27 (30%) in RPBE. These are too few for a pass.", "A lower arrangement may exist. A fragment that is no step's reactant has seldom had such a start.", "Of 161 random states and tops on covered faces, a search twice as long from another seed found one lower by over 0.1 eV for 29 (18%), by 1.12 eV at most, and only a higher one for 25. It found one for 1 of the 2 that had none.", "In 14 random cases with no spin in the narrower cells, VASP's r²SCAN+rVV10 gave the saddles' heights over their two ends within 0.008 eV of this program's on average (1.0% of their mean size), and 0.04 eV at worst."], "outcome": "The top is a saddle that was converged on DFT's forces, with a negative curvature along its mode. DFT relaxations from its two sides gave the structures before and after it. Those could stop at 0.05 eV/Å, so either may be a shelf and no true minimum. It's the highest point of a path of several stages, not all of which DFT followed.", "top_above_the_reactants_eV": {"covered": {"r²SCAN+rVV10": 2.32, "optB88-vdW": 2.15, "RPBE": 2.01}, "clean": {"r²SCAN+rVV10": 1.59, "optB88-vdW": 1.52, "RPBE": 1.55}}, "rates": {"about": "By transition-state theory, at kT/h over the highest in free energy of the top and the two sides, with no tunnelling, diffusion or count of equivalent paths. Where two fragments meet, a constant is per site, and is to be multiplied by both coverages. The adsorbate's atoms vibrate harmonically on a rigid slab, with imaginary modes and those under 50 cm⁻¹ raised to that, which understates the entropy of what is loosely bound. They leave out the layer's own vibrations and the entropy of its arrangements. The products apart have no energy here, so no rise to them is counted.", "°C": [200, 300, 400], "forward": {"rev-vdW-DF2_zero_point_change_to_the_top_eV": -0.03, "rev-vdW-DF2_prefactor_over_the_top_at_300_°C_per_s": "9.7e+12", "log10_rate_constant_per_s": {"rev-vdW-DF2": [-9.6, -5.6, -2.8], "r²SCAN+rVV10": [-11.5, -7.2, -4.2], "optB88-vdW": [-9.6, -5.7, -2.9], "RPBE": [-8.2, -4.4, -1.8], "range": [3.3, 2.8, 2.4], "range_without_RPBE": [1.9, 1.6, 1.4]}}}, "in_rev-vdW-DF2": {"apart": {"Ir(hfac)(CO)2*": "Ir to 3 Ir; C to 1 Ir (×2)", "O*": "O to 3 Ir"}, "along_the_path": {"before": {"eV_against_the_top_on_the_structures_mesh": -1.33, "parting_Ir1–C2_Å": 2.04, "forming_C2–O20_Å": 3.07, "bonded": "Ir to 3 Ir; C to 1 Ir (×2); O to 3 Ir"}, "top": {"eV_against_the_top_on_the_structures_mesh": 0.0, "parting_Ir1–C2_Å": 2.69, "forming_C2–O20_Å": 1.9, "bonded": "Ir to 3 Ir; C to 1 Ir (×2); O to 2 Ir"}, "after": {"eV_against_the_top_on_the_structures_mesh": -0.85, "parting_Ir1–C2_Å": 2.57, "forming_C2–O20_Å": 1.29, "bonded": "Ir to 3 Ir; C to 1 Ir (×2); O to 1 Ir"}}, "at_the_top": {"bonds_to_the_slab_Å": {"Ir1–Ir(s)": [2.52, 2.69, 2.74], "C2–Ir(s)": [1.96], "C4–Ir(s)": [2.0], "O20–Ir(s)": [2.03, 2.05]}, "own_bonds_Å": {"C2–O3": 1.17, "Ir1–C4": 2.0, "C4–O5": 1.18, "Ir1–O6": 2.02, "O6–C7": 1.29, "C7–C8": 1.39, "C8–C10": 1.4, "Ir1–O11": 2.04, "C10–O11": 1.27, "C10–C12": 1.54, "C12–F13": 1.36, "C12–F14": 1.34, "C12–F15": 1.35, "C7–C16": 1.54, "C16–F17": 1.35, "C16–F18": 1.34, "C16–F19": 1.35}, "bader_charge_e": -0.75, "bader_charges_e": {"Ir1": 0.73, "C2": 1.05, "O3": -1.08, "C4": 0.83, "O5": -1.05, "O6": -1.04, "C7": 0.75, "C8": 0.02, "C10": 0.78, "O11": -1.02, "C12": 1.79, "F13": -0.62, "F14": -0.61, "F15": -0.62, "C16": 1.79, "F17": -0.62, "F18": -0.61, "F19": -0.62, "O20": -0.7}, "work_function_eV": {"the_layer_alone": 6.11, "with_it": 5.89}, "wavenumbers_cm-1": "406i 6 18 19 28 37 59 67 74 84 96 100 125 137 157 174 182 211 222 249 252 259 318 326 348 350 390 429 439 458 471 489 494 507 512 512 586 587 590 668 687 721 734 801 822 932 1067 1083 1102 1121 1146 1156 1202 1281 1407 1522 1538 1821 1879 3152", "to_the_nearest_spectators_Å": ["O20–O(l) 2.86", "O20–O(l) 2.87", "F17–O(l) 3.24"], "structure_Å": "Ir1 0.00 0.00 2.09; C2 -1.92 1.88 1.96; O3 -1.71 2.21 3.06; C4 1.35 1.48 2.05; O5 1.86 2.12 2.89; O6 -1.50 -1.00 2.99; C7 -1.36 -1.99 3.80; C8 -0.18 -2.56 4.26; H9 -0.24 -3.42 4.91; C10 1.08 -2.05 3.93; O11 1.35 -1.03 3.21; C12 2.35 -2.77 4.43; F13 2.86 -3.52 3.42; F14 3.28 -1.90 4.82; F15 2.08 -3.60 5.45; C16 -2.71 -2.60 4.23; F17 -3.20 -3.36 3.23; F18 -3.60 -1.63 4.50; F19 -2.58 -3.37 5.33; O20 -3.68 2.46 1.55; Ir(s) -0.12 -1.11 -0.17; Ir(s) -1.49 1.24 0.16; Ir(s) 1.24 1.26 0.06; Ir(s) -4.17 1.23 0.00; Ir(s) -2.94 3.54 -0.04; O(l) -5.59 0.37 1.23; O(l) -2.94 5.22 1.21; O(l) -5.59 -4.18 1.19"}}, "notes": ["Some of the clean face's values are from a cell of another width."], "doubts": ["Some of these results are doubtful; see the notes after them."], "notes_on_the_results": {"doubts": ["Past the top the new bond has formed, but the products are still joined. DFT didn't follow the rest of the way, so the barrier may be too low."]}, "run_times": ["a search for a fragment's layers with the learned potential PET-MAD (179 atoms): 2,130 s on 16 vCPUs (AMD EPYC).", "anneals by molecular dynamics, and relaxations with a learned potential, and not DFT (158 atoms): 141 s on one shared H100.", "relaxations with a learned potential, and not DFT (158 atoms): 1 s on one shared H100.", "rev-vdW-DF2 relaxation of a slab in our DFT code, 4 runs (158 atoms): 162 to 243 s each on 16 vCPUs (AMD EPYC).", "a run of our DFT code that needed more memory, 3 runs (158 to 178 atoms): 214 to 390 s each on 16 vCPUs (AMD EPYC, Intel Xeon).", "rev-vdW-DF2 single point on a slab in our DFT code, with a search for lower electronic states, 3 runs (158 to 178 atoms): 683 to 1,014 s each on 32 vCPUs (AMD EPYC).", "a search for a fragment's poses with the learned potential PET-MAD (169 atoms): 2,943 s on 16 vCPUs (AMD EPYC).", "a search for a step's saddles with the learned potential PET-MAD, 3 runs (170 to 178 atoms): 3,546 to 10,144 s each on 16 vCPUs (Intel Xeon).", "a search for a fragment's poses among spectators with the learned potential PET-MAD (177 atoms): 2,332 s on 16 vCPUs (Intel Xeon).", "rev-vdW-DF2 search for a saddle and its ends in our DFT code, with the learned potential PET-MAD choosing the steps, 2 runs (178 atoms): 5,059 to 8,397 s each on 16 vCPUs (Intel Xeon).", "r²SCAN+rVV10 single point on a slab in our DFT code, with a search for lower electronic states, 2 runs (158 to 178 atoms): 910 to 2,378 s each on 16 vCPUs (AMD EPYC, Intel Xeon).", "optB88-vdW single point on a slab in our DFT code, with a search for lower electronic states, 2 runs (158 to 178 atoms): 224 to 325 s each on 16 vCPUs (AMD EPYC).", "RPBE single point on a slab in our DFT code, with a search for lower electronic states, 2 runs (158 to 178 atoms): 229 to 670 s each on 16 vCPUs (AMD EPYC, Intel Xeon).", "rev-vdW-DF2 single point on a slab in our DFT code, with a search for lower electronic states (158 atoms): 134 s on 16 vCPUs (AMD EPYC).", "rev-vdW-DF2 force constants of an adsorbate by finite differences in our DFT code, 4 runs (178 atoms): 2,107 to 5,872 s each on 16 vCPUs (AMD EPYC, Intel Xeon)."]}